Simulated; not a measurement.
{"step": "CH2* → CH* + H*", "face": "RhAl(110)", "about": "Part of a network of reactions for the thermal atomic layer deposition of RhAl on itself. The slab was cut from the crystal at rev-vdW-DF2's lattice (a = 2.990 Å), and is 6.4 Å thick, with its lowest 50% of atoms held and Al and Rh outermost. In rev-vdW-DF2 it had the lowest surface energy of 8 endings of 5 low-index faces that aren't polar, each in its smallest cell, at chemical potentials midway between those of the film's equilibria with its two neighbouring solids. In rev-vdW-DF2's tests of this slab with Cl, CO and an adatom, a finer k-mesh than the energies' moved an energy of adsorption by up to 0.04 eV (2.3%), a wider cell (where the site was the same) by 0.009 eV (0.5%), and more held layers by 0.06 eV (3.7%), where the percentages are of those energies' mean size.", "method": "Plane-wave PAW DFT in our DFT code. rev-vdW-DF2 made the structures and vibrations, from starts that learned potentials proposed, and r²SCAN+rVV10, optB88-vdW and RPBE are single points on those structures. optB88-vdW is close kin to rev-vdW-DF2, so their agreement shows little, and RPBE has no dispersion, so it binds large fragments too weakly. A star marks what is adsorbed. Each fragment is alone in its cell on a clean face, where a film that grows is crowded and rough. Energies are electronic, with no zero-point energy unless they say so. The slab is Al32Rh32, with its lowest 32 atoms held, in a cell of 1.01 nm² by 22.5 Å, with a dipole correction. Its k-mesh is 2×2 shifted for structures and 3×3 for energies, which are extrapolated from a Gaussian smearing of 0.2 eV. Each energy had a search for lower electronic states. rev-vdW-DF2's also tested for a magnet, and the other methods have spin only where it found one. Wavenumbers are with the slab held still, so by the reduced mass the stretch of a bond to one of its atoms is too low, by up to about half where that atom is much the lighter. Reactants and products are each at their lowest found, and apart, from runs that aren't among those timed here. Atoms count as bonded within 1.22 times the sum of their covalent radii plus 0.1 Å, and hollows of different stacking aren't told apart.", "search": "The learned potential PET-MAD began 18 scans and 40 guesses with the bonds half made, and refined the lowest, which it also tried at 24 other places. Another learned potential climbed from 32 copies of the lowest tops. DFT tried 3 of the lowest paths, and a lower one may exist. Moves between sites and conformers are taken to be faster than the step. One calculator jumped between all these structures, which is the likely cause of any warning on its trajectory's energy.", "known_errors": ["Against 15 barriers of small molecules on Ru, Rh, Ir and NiAl, derived from measurements (three are those of functionals that match molecular beams, one of them RPBE), the mean absolute error was 0.41 eV (46% of the mean size) in rev-vdW-DF2, 0.50 (55%) in r²SCAN+rVV10, 0.35 (39%) in optB88-vdW and 0.16 (18%) in RPBE. On average rev-vdW-DF2 put the 7 from the gas 0.56 eV (77%) too low, the 5 splittings on the surface 0.29 eV (31%) too low and the 3 recombinations 0.28 eV (22%) too high. In rev-vdW-DF2, 29 differences between them of over 0.2 eV (0.87 on average) were 58% off, and 86% had the right sign. So rev-vdW-DF2 missed our pass mark (0.2 eV and 25%, with differences under 50% off and 85% right in sign). RPBE met it. Trends between faces are barely tested. No measured case had a halogen, a precursor or a large ligand, or was on Mo or a silicide.", "A random 162 steps were searched again on PET-MAD alone, about three times as hard and from another seed. In rev-vdW-DF2 its top was over 0.1 eV lower (about 14% of a typical barrier) in 24, and that much higher in 11. Only 10 of the lower ones were converged saddles that lead to the products, and those were at most 0.5 eV lower.", "As a test of the program alone, VASP made r²SCAN+rVV10 single points on the same structures for 1099 steps of smaller fragments without spin. Its barriers differed from our DFT code's by a mean 0.004 eV (0.6% of their mean size), and by at most 0.03."], "outcome": "The top is a saddle that was converged on DFT's forces, with a negative curvature along its mode. DFT relaxations from its two sides gave the structures before and after it. Those could stop at 0.05 eV/Å, so either may be a shelf and no true minimum.", "top_above_the_reactants_eV": {"rev-vdW-DF2": 0.64, "r²SCAN+rVV10": 0.7, "optB88-vdW": 0.65, "RPBE": 0.74, "range": "0.10 eV, 15% of their mean size (0.06 eV without RPBE)"}, "reaction_energy_eV": {"rev-vdW-DF2": -0.01, "r²SCAN+rVV10": -0.1, "optB88-vdW": -0.03, "RPBE": 0.1, "range": "0.20 eV, of values near zero (0.09 eV without RPBE)", "signs": "differ, but only by RPBE's"}, "rates": {"about": "By transition-state theory, at kT/h over the highest in free energy of the top and the two sides, with no tunnelling, diffusion or count of equivalent paths. Where two fragments meet, a constant is per site, and is to be multiplied by both coverages. The adsorbate's atoms vibrate harmonically on a rigid slab, with imaginary modes and those under 50 cm⁻¹ raised to that, which understates the entropy of what is loosely bound.", "°C": [200, 300, 400], "forward": {"rev-vdW-DF2_zero_point_change_to_the_top_eV": -0.11, "rev-vdW-DF2_prefactor_over_the_top_at_300_°C_per_s": "8.4e+12", "log10_rate_constant_per_s": {"rev-vdW-DF2": [7.3, 8.3, 9.0], "r²SCAN+rVV10": [6.7, 7.8, 8.6], "optB88-vdW": [7.2, 8.2, 9.0], "RPBE": [6.2, 7.5, 8.3], "range": [1.1, 0.8, 0.7], "range_without_RPBE": [0.6, 0.5, 0.4]}}, "backward": {"rev-vdW-DF2_zero_point_change_to_the_top_eV": 0.0, "rev-vdW-DF2_prefactor_over_the_top_at_300_°C_per_s": "1.1e+13", "log10_rate_constant_per_s": {"rev-vdW-DF2": [6.0, 7.3, 8.2], "r²SCAN+rVV10": [4.4, 6.0, 7.1], "optB88-vdW": [5.7, 7.0, 8.0], "RPBE": [6.2, 7.4, 8.3], "range": [1.8, 1.4, 1.2], "range_without_RPBE": [1.6, 1.3, 1.1]}}}, "in_rev-vdW-DF2": {"apart": {"CH2*": "C to 1 Al and 2 Rh", "CH*": "C to 2 Al and 2 Rh", "H*": "H to 1 Al and 2 Rh"}, "along_the_path": {"before": {"eV_against_the_top_on_the_structures_mesh": -0.66, "parting_C1–H2_Å": 1.09, "bonded": "C to 1 Al and 2 Rh"}, "top": {"eV_against_the_top_on_the_structures_mesh": 0.0, "parting_C1–H2_Å": 1.68, "bonded": "C to 1 Al and 2 Rh; H to 1 Rh"}, "after": {"eV_against_the_top_on_the_structures_mesh": -0.27, "parting_C1–H2_Å": 2.65, "bonded": "C to 1 Al and 2 Rh; H to 1 Al and 1 Rh"}}, "at_the_top": {"bonds_to_the_slab_Å": {"C1–Al(s)": [1.95], "C1–Rh(s)": [2.09, 2.15], "H2–Rh(s)": [1.62]}, "own_bonds_Å": {"C1–H3": 1.09}, "bader_charge_e": -0.88, "bader_charges_e": {"C1": -0.91, "H2": -0.03, "H3": 0.07}, "work_function_eV": {"clean": 5.05, "with_it": 4.91}, "d_band_centre_of_the_bonded_atoms_when_clean_eV": -1.61, "largest_move_of_a_slab_atom_Å": 0.24, "wavenumbers_cm-1": "715i 290 313 434 538 660 961 1882 3038", "structure_Å": "C1 0.00 0.00 1.25; H2 -1.43 -0.82 1.57; H3 -0.03 0.23 2.32; Al(s) 1.28 -0.97 0.13; Rh(s) 0.11 1.59 -0.11; Rh(s) -1.55 -0.75 -0.05"}}, "run_times": ["a search for a fragment's poses with the learned potential PET-MAD (67 atoms): 91 s on 16 vCPUs (AMD EPYC).", "a search for a step's saddles with the learned potential PET-MAD (67 atoms): 206 s on 16 vCPUs (AMD EPYC).", "rev-vdW-DF2 search for a saddle and its ends in our DFT code, with the learned potential PET-MAD choosing the steps (67 atoms): 317 s on 16 vCPUs (AMD EPYC).", "rev-vdW-DF2 relaxation of a slab in our DFT code (64 atoms): 21 s on 16 vCPUs (AMD EPYC).", "rev-vdW-DF2 single point on a slab in our DFT code, with a search for lower electronic states, 3 runs (64 to 67 atoms): 12 to 139 s each on 16 vCPUs (AMD EPYC).", "r²SCAN+rVV10 single point on a slab in our DFT code, with a search for lower electronic states, 2 runs (64 to 67 atoms): 55 to 74 s each on 16 vCPUs (AMD EPYC).", "optB88-vdW single point on a slab in our DFT code, with a search for lower electronic states, 2 runs (64 to 67 atoms): 19 to 24 s each on 16 vCPUs (AMD EPYC).", "RPBE single point on a slab in our DFT code, with a search for lower electronic states, 2 runs (64 to 67 atoms): 16 to 25 s each on 16 vCPUs (AMD EPYC).", "searches for saddles and their ends with a learned potential, and not DFT (67 atoms): 9 s on one shared H100.", "rev-vdW-DF2 force constants of an adsorbate by finite differences in our DFT code (67 atoms): 144 s on 16 vCPUs (AMD EPYC)."]}